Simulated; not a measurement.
{"formula": "Rb3UPu3S8", "space_group": "R-3m", "property": "Bader charges", "method": {"name": "r²SCAN+rVV10, with Bader's analysis of the density", "program": "our DFT code", "known_error": "In our tests on over 100 crystals, our DFT code's and VASP's mean charges of an element differed by 0.01 e in the median, and by about 0.3 e at most, in perchlorates, where our DFT code's match a calculation with all the electrons."}, "notes": ["Sites are numbered by element in the order of the structure's list, and are given only where an element's atoms differ by 0.05 e or more.", "A Bader charge is not an oxidation state: in a salt it's usually smaller, and in an alloy it also counts how the atoms share the space.", "Our own script averages the atoms' charges, and gives any maximum of the density on a bond between two like atoms of a non-metal or metalloid to those atoms.", "The values leave out spin–orbit coupling.", "The remaining notes are on the crystal's structure and ground state.", "A partly filled 5f shell has several states in r²SCAN, and a calculation can end in one that is up to 0.1 eV per atom above the lowest, with another gap and another ranking of the magnetic orders.", "The ground state's moments on uranium and plutonium are the spins alone, without the orbital moments that spin–orbit coupling brings. The real moments on uranium and plutonium, and their order, may be quite different, or they may vanish.", "r²SCAN puts the filled 5f levels of uranium and plutonium too high and the empty ones too low, so the real gap may be much wider than r²SCAN's.", "r²SCAN+rVV10 can choose the wrong magnetic order, or give one to a crystal that really has none."], "caution": "The crystal's structure or ground state is in some doubt; see the notes after the results.", "structure": {"cell": {"a": 8.241, "c": 22.958}, "sites": [["Rb", "9d", 0.5, 0, 0.5], ["U", "3a", 0, 0, 0], ["Pu", "9e", 0.5, 0, 0], ["S", "6c", 0, 0, 0.2689], ["S", "18h", 0.1619, 0.8381, 0.0629]], "relaxed_in": "r²SCAN+rVV10", "starting_structure": "a calculated one from the Alexandria database"}, "values": {"mean_charges_e": {"Rb": 0.81, "U": 2.11, "Pu": 1.83, "S": -1.25}, "charges_of_unlike_sites_e": {"S1": -1.3, "S2": -1.24}, "mean_basin_volumes_Å3": {"Rb": 28.4, "U": 19.8, "Pu": 20.9, "S": 33.1}}, "ground_state": {"method": "r²SCAN+rVV10", "program": "our DFT code", "energy_above_hull_meV_per_atom": 6, "magnetic_order": "ferromagnetic", "kind_of_order_is_decided_in_this_method": false}, "notes_on_the_results": {"notes": ["The basins leave out 4% of the cell, where the density is under 0.001 electrons per bohr³.", "The remaining notes are on the crystal's structure and ground state.", "A distortion to a lower symmetry shifts atoms by up to 0.02 Å, which is averaged out in the structure that is given."]}, "run_times": {"this_property": ["Our DFT code, r²SCAN+rVV10 single point with Bader charges, with its SCF unconverged (30 atoms, 108 k-points, spin-polarised): 23 min on 16 vCPUs (Intel Xeon).", "Our DFT code, r²SCAN+rVV10 single point with Bader charges (30 atoms, 108 k-points, spin-polarised): 52 min on 32 vCPUs (Intel Xeon).", "Together these used 34 vCPU-hours."]}}